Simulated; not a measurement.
{"formula": "Y6RhAu5", "space_group": "Immm", "property": "orbital make-up of the electronic states", "method": {"name": "r²SCAN, with Löwdin's projections of the states", "program": "our DFT code", "known_error": "In our tests on 61 crystals, our DFT code and VASP agreed within 0.05 eV on a centre and 1 point on a share nine times in ten, but another choice of orbitals often changes a share by 10 to 60% of itself, and typically moves a centre by 0.1 eV, or by 0.3 for an early metal's d and 0.7 for a metal's p."}, "notes": ["Our DFT code projects the states on free atoms' orbitals, made orthogonal by Löwdin's method, and our own script averages over energy, so counts and shares are approximate.", "A shell's centre is the mean energy of the middle 80% of its filled states, over all its element's atoms, and its marks are the means around their 10% and 90% points. Its count includes its share of the bonds, so a formally empty shell has one too.", "Energies are from the Fermi level, and states are counted down to −12 eV, or −17 for Y 4d. A shell may have gaps between its marks, so its centre is a mean and needn't be a level. Weight in a distant band can pull a mark far out, and the centre too.", "Densities of states are of both spins, and are converged to about 5%, except beside narrow peaks and in dips. Those at the Fermi level are averaged over about 0.1 eV, so beside a steep edge they take in its tail.", "The rest of the states lies in shells that aren't named, such as most elements' outer s, or in no orbital, as between the atoms. Most metals' empty p shells aren't projected on, so their neighbours' counts and shares take in part of that weight.", "The d shell of Y is wide enough to take in part of the neighbours' states, so its weight in the filled states and at the Fermi level can be too high.", "These states are calculated without spin–orbit coupling, which would split Au 5d."], "values": {"filled_shells": {"Y 4d": {"electrons_per_atom": 2.1, "centre_eV": -2.57, "lower_mark_eV": -5.6, "upper_mark_eV": -0.3}, "Rh 4d": {"electrons_per_atom": 8.5, "centre_eV": -2.24, "lower_mark_eV": -2.9, "upper_mark_eV": -1.5}, "Au 5d": {"electrons_per_atom": 9.6, "centre_eV": -5.08, "lower_mark_eV": -5.6, "upper_mark_eV": -4.2}}, "states_at_the_fermi_level_per_eV_per_atom": 0.61, "mean_states_per_eV_per_atom_in_ranges_from_the_fermi_level": {"−1.5 to 0 eV": 0.52, "−0.3 to 0 eV": 0.62, "0 to 0.3 eV": 0.57, "0 to 1.5 eV": 0.81}, "shares_at_the_fermi_level_percent": {"Y 4d": 56, "Au 5d": 6, "Rh 4d": 5, "the rest": 33}, "states_at_the_fermi_level_per_eV_per_atom_of_its_element": {"Y 4d": 0.68, "Rh 4d": 0.4, "Au 5d": 0.095}}, "structure": {"cell": {"a": 5.021, "b": 7.166, "c": 15.043}, "sites": [["Y", "4g", 0, 0.2423, 0], ["Y", "8l", 0, 0.2542, 0.3364], ["Rh", "2b", 0, 0.5, 0.5], ["Au", "2c", 0.5, 0.5, 0], ["Au", "4i", 0, 0, 0.1673], ["Au", "4j", 0.5, 0, 0.3355]], "relaxed_in": "r²SCAN", "starting_structure": "a calculated one from the Alexandria database"}, "ground_state": {"method": "r²SCAN", "program": "our DFT code", "energy_above_hull_meV_per_atom": 45, "magnetic_order": "none"}, "notes_on_the_results": {"notes": ["Within 1.5 eV of the Fermi level the density of states, per eV and atom and averaged over about 0.1 eV, is highest (1.17) at +1.00 eV. Within 1.5 eV of the Fermi level it is lowest (0.33) at the lower end of that range."]}, "run_times": {"this_property": ["Our DFT code, r²SCAN single point with density of states (12 atoms, 8×8×8 k-mesh, 14×14×14 k-mesh for the density of states): 73 s on 16 vCPUs (AMD EPYC)."]}}